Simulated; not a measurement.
{"formula": "Ge4SeS3", "space_group": "P-1", "property": "shifts of the vibrations at Γ with pressure", "method": {"name": "harmonic modes at Γ, from force constants by displacements in r²SCAN+rVV10, in cells with 2% less and more volume, with the shape and atoms relaxed", "program": "The DFT code, with our own scripts for the modes and their slopes", "known_error": "In our tests on 14 insulators without moments, half of 62 measured slopes, all under 10 cm⁻¹ per GPa, were met within 0.4, and nine in ten within 1.1."}, "notes": ["A Grüneisen parameter is −d ln ν/d ln V, and a slope is that times the frequency over the bulk modulus, both at zero pressure and 0 K.", "Under 50 cm⁻¹ neither a Grüneisen parameter nor a slope counts as a value, since a small error in the forces can change them much.", "In our tests, two codes' Grüneisen parameters differed by up to 0.15 for lines above 170 cm⁻¹, and mostly by up to 0.4 for those from 90 to 150, and none under 90 was compared. For a line near 90 cm⁻¹ that pressure softens fast, they were −5.9 and −4.4.", "Polar modes are taken at their transverse frequencies.", "The cell's angles change too, so the axes' changes needn't add up to the volume's.", "The remaining notes are on the crystal's structure and ground state.", "The gap in r²SCAN+rVV10 is typically 20 to 30% too narrow, by our tests."], "structure": {"cell": {"a": 5.772, "b": 5.772, "c": 11.264, "alpha": 101.97, "beta": 101.65, "gamma": 101.43}, "sites": [["Ge", "2i", 0.114, 0.2517, 0.117], ["Ge", "2i", 0.2436, 0.624, 0.6295], ["Ge", "2i", 0.2426, 0.8628, 0.3712], ["Ge", "2i", 0.3783, 0.2492, 0.8776], ["Se", "2i", 0.2989, 0.2984, 0.3498], ["S", "2i", 0.194, 0.2135, 0.6569], ["S", "2i", 0.2077, 0.6945, 0.1495], ["S", "2i", 0.2967, 0.8087, 0.8512]], "relaxed_in": "r²SCAN+rVV10", "starting_structure": "an ordered model of a disordered alloy, made by putting other elements into a structure from the Materials Project or the Crystallography Open Database and relaxing it with the learned potential PET-OMat"}, "values": {"highest_mode_slope_cm-1_per_GPa": -0.9, "highest_mode_gruneisen_parameter": -0.07, "least_gruneisen_parameter_of_modes_from_50_cm-1": -0.4, "modes": [{"frequency_cm-1": 41, "symmetry": "Ag", "allowed_in": "Raman", "gruneisen_parameter": null, "slope_cm-1_per_GPa": null, "kinetic_energy_and_motion": "Ge 64%, S 18%, Se 18%"}, {"frequency_cm-1": 46, "symmetry": "Ag", "allowed_in": "Raman", "gruneisen_parameter": null, "slope_cm-1_per_GPa": null, "kinetic_energy_and_motion": "Ge 64%, Se 19%, S 17%"}, {"frequency_cm-1": 63, "symmetry": "Ag", "allowed_in": "Raman", "gruneisen_parameter": 3.9, "slope_cm-1_per_GPa": 9.3, "kinetic_energy_and_motion": "Ge 66%, Se 17%, S 17%"}, {"frequency_cm-1": 74, "symmetry": "Ag", "allowed_in": "Raman", "gruneisen_parameter": 0.8, "slope_cm-1_per_GPa": 2.2, "kinetic_energy_and_motion": "Ge 71%, Se 19%"}, {"frequency_cm-1": 74, "symmetry": "Au", "allowed_in": "infrared", "gruneisen_parameter": 0.8, "slope_cm-1_per_GPa": 2.3, "kinetic_energy_and_motion": "Ge 69%, Se 22%"}, {"frequency_cm-1": 77, "symmetry": "Au", "allowed_in": "infrared", "gruneisen_parameter": 0.6, "slope_cm-1_per_GPa": 1.9, "kinetic_energy_and_motion": "Ge 77%, S 16%"}, {"frequency_cm-1": 77, "symmetry": "Ag", "allowed_in": "Raman", "gruneisen_parameter": 0.7, "slope_cm-1_per_GPa": 2.0, "kinetic_energy_and_motion": "Ge 76%, S 16%"}, {"frequency_cm-1": 82, "symmetry": "Au", "allowed_in": "infrared", "gruneisen_parameter": 0.6, "slope_cm-1_per_GPa": 1.8, "kinetic_energy_and_motion": "Ge 53%, Se 32%, S 15%"}, {"frequency_cm-1": 82, "symmetry": "Ag", "allowed_in": "Raman", "gruneisen_parameter": 0.5, "slope_cm-1_per_GPa": 1.6, "kinetic_energy_and_motion": "Ge 55%, Se 28%, S 17%"}, {"frequency_cm-1": 87, "symmetry": "Au", "allowed_in": "infrared", "gruneisen_parameter": 0.0, "slope_cm-1_per_GPa": -0.1, "kinetic_energy_and_motion": "Ge 71%, Se 17%"}, {"frequency_cm-1": 90, "symmetry": "Ag", "allowed_in": "Raman", "gruneisen_parameter": 0.2, "slope_cm-1_per_GPa": 0.8, "kinetic_energy_and_motion": "Ge 68%, S 16%, Se 16%"}, {"frequency_cm-1": 94, "symmetry": "Au", "allowed_in": "infrared", "gruneisen_parameter": 0.3, "slope_cm-1_per_GPa": 1.2, "kinetic_energy_and_motion": "Ge 73%, S 25%"}, {"frequency_cm-1": 96, "symmetry": "Ag", "allowed_in": "Raman", "gruneisen_parameter": 0.2, "slope_cm-1_per_GPa": 0.8, "kinetic_energy_and_motion": "Ge 80%, S 20%"}, {"frequency_cm-1": 107, "symmetry": "Au", "allowed_in": "infrared", "gruneisen_parameter": 0.7, "slope_cm-1_per_GPa": 2.9, "kinetic_energy_and_motion": "Ge 71%, S 24%"}, {"frequency_cm-1": 107, "symmetry": "Ag", "allowed_in": "Raman", "gruneisen_parameter": 0.2, "slope_cm-1_per_GPa": 0.8, "kinetic_energy_and_motion": "Ge 78%, S 19%"}, {"frequency_cm-1": 109, "symmetry": "Au", "allowed_in": "infrared", "gruneisen_parameter": -0.4, "slope_cm-1_per_GPa": -1.8, "kinetic_energy_and_motion": "Ge 74%, S 16%"}, {"frequency_cm-1": 125, "symmetry": "Ag", "allowed_in": "Raman", "gruneisen_parameter": 0.3, "slope_cm-1_per_GPa": 1.2, "kinetic_energy_and_motion": "Ge 71%, Se 16%"}, {"frequency_cm-1": 134, "symmetry": "Au", "allowed_in": "infrared", "gruneisen_parameter": 0.0, "slope_cm-1_per_GPa": -0.1, "kinetic_energy_and_motion": "Ge 80%"}, {"frequency_cm-1": 136, "symmetry": "Ag", "allowed_in": "Raman", "gruneisen_parameter": 0.1, "slope_cm-1_per_GPa": 0.4, "kinetic_energy_and_motion": "Ge 81%, S 16%"}, {"frequency_cm-1": 142, "symmetry": "Ag", "allowed_in": "Raman", "gruneisen_parameter": 0.1, "slope_cm-1_per_GPa": 0.7, "kinetic_energy_and_motion": "Ge 81%, S 17%"}, {"frequency_cm-1": 142, "symmetry": "Au", "allowed_in": "infrared", "gruneisen_parameter": 0.1, "slope_cm-1_per_GPa": 0.7, "kinetic_energy_and_motion": "Ge 81%, S 17%"}, {"frequency_cm-1": 178, "symmetry": "Au", "allowed_in": "infrared", "gruneisen_parameter": -0.14, "slope_cm-1_per_GPa": -0.9, "kinetic_energy_and_motion": "Se 54%, Ge 44%; stretches Ge–Se"}, {"frequency_cm-1": 180, "symmetry": "Ag", "allowed_in": "Raman", "gruneisen_parameter": -0.05, "slope_cm-1_per_GPa": -0.3, "kinetic_energy_and_motion": "Se 55%, Ge 43%; stretches Ge–Se"}, {"frequency_cm-1": 187, "symmetry": "Au", "allowed_in": "infrared", "gruneisen_parameter": -0.06, "slope_cm-1_per_GPa": -0.4, "kinetic_energy_and_motion": "Ge 55%, Se 43%; stretches Ge–Se"}, {"frequency_cm-1": 193, "symmetry": "Ag", "allowed_in": "Raman", "gruneisen_parameter": 0.19, "slope_cm-1_per_GPa": 1.4, "kinetic_energy_and_motion": "Ge 52%, Se 45%; stretches Ge–Se"}, {"frequency_cm-1": 197, "symmetry": "Au", "allowed_in": "infrared", "gruneisen_parameter": -0.38, "slope_cm-1_per_GPa": -2.9, "kinetic_energy_and_motion": "Ge 62%, Se 34%; stretches Ge–Se"}, {"frequency_cm-1": 198, "symmetry": "Ag", "allowed_in": "Raman", "gruneisen_parameter": -0.31, "slope_cm-1_per_GPa": -2.4, "kinetic_energy_and_motion": "Ge 57%, Se 36%; stretches Ge–Se"}, {"frequency_cm-1": 222, "symmetry": "Au", "allowed_in": "infrared", "gruneisen_parameter": -0.02, "slope_cm-1_per_GPa": -0.2, "kinetic_energy_and_motion": "S 71%, Ge 29%; stretches Ge–S"}, {"frequency_cm-1": 226, "symmetry": "Ag", "allowed_in": "Raman", "gruneisen_parameter": 0.03, "slope_cm-1_per_GPa": 0.2, "kinetic_energy_and_motion": "S 69%, Ge 31%; stretches Ge–S"}, {"frequency_cm-1": 232, "symmetry": "Au", "allowed_in": "infrared", "gruneisen_parameter": 0.01, "slope_cm-1_per_GPa": 0.1, "kinetic_energy_and_motion": "S 71%, Ge 27%; stretches Ge–S"}, {"frequency_cm-1": 235, "symmetry": "Ag", "allowed_in": "Raman", "gruneisen_parameter": 0.17, "slope_cm-1_per_GPa": 1.5, "kinetic_energy_and_motion": "S 77%, Ge 20%; stretches Ge–S"}, {"frequency_cm-1": 236, "symmetry": "Au", "allowed_in": "infrared", "gruneisen_parameter": 0.16, "slope_cm-1_per_GPa": 1.5, "kinetic_energy_and_motion": "S 69%, Ge 30%; stretches Ge–S"}, {"frequency_cm-1": 242, "symmetry": "Ag", "allowed_in": "Raman", "gruneisen_parameter": 0.37, "slope_cm-1_per_GPa": 3.5, "kinetic_energy_and_motion": "S 69%, Ge 29%; stretches Ge–S"}, {"frequency_cm-1": 253, "symmetry": "Au", "allowed_in": "infrared", "gruneisen_parameter": -0.07, "slope_cm-1_per_GPa": -0.7, "kinetic_energy_and_motion": "S 75%, Ge 21%; stretches Ge–S"}, {"frequency_cm-1": 256, "symmetry": "Ag", "allowed_in": "Raman", "gruneisen_parameter": 0.18, "slope_cm-1_per_GPa": 1.8, "kinetic_energy_and_motion": "S 82%; stretches Ge–S"}, {"frequency_cm-1": 258, "symmetry": "Au", "allowed_in": "infrared", "gruneisen_parameter": -0.21, "slope_cm-1_per_GPa": -2.1, "kinetic_energy_and_motion": "S 79%, Ge 21%; stretches Ge–S"}, {"frequency_cm-1": 262, "symmetry": "Au", "allowed_in": "infrared", "gruneisen_parameter": 0.19, "slope_cm-1_per_GPa": 1.9, "kinetic_energy_and_motion": "S 81%, Ge 17%; stretches Ge–S"}, {"frequency_cm-1": 264, "symmetry": "Ag", "allowed_in": "Raman", "gruneisen_parameter": 0.25, "slope_cm-1_per_GPa": 2.5, "kinetic_energy_and_motion": "S 84%; stretches Ge–S"}, {"frequency_cm-1": 270, "symmetry": "Au", "allowed_in": "infrared", "gruneisen_parameter": 0.06, "slope_cm-1_per_GPa": 0.6, "kinetic_energy_and_motion": "S 82%, Ge 17%; stretches Ge–S"}, {"frequency_cm-1": 272, "symmetry": "Ag", "allowed_in": "Raman", "gruneisen_parameter": 0.16, "slope_cm-1_per_GPa": 1.7, "kinetic_energy_and_motion": "S 83%, Ge 15%; stretches Ge–S"}, {"frequency_cm-1": 276, "symmetry": "Au", "allowed_in": "infrared", "gruneisen_parameter": 0.02, "slope_cm-1_per_GPa": 0.3, "kinetic_energy_and_motion": "S 82%, Ge 18%; stretches Ge–S"}, {"frequency_cm-1": 278, "symmetry": "Ag", "allowed_in": "Raman", "gruneisen_parameter": 0.05, "slope_cm-1_per_GPa": 0.5, "kinetic_energy_and_motion": "S 81%, Ge 18%; stretches Ge–S"}, {"frequency_cm-1": 282, "symmetry": "Ag", "allowed_in": "Raman", "gruneisen_parameter": 0.17, "slope_cm-1_per_GPa": 1.8, "kinetic_energy_and_motion": "S 75%, Ge 24%; stretches Ge–S"}, {"frequency_cm-1": 290, "symmetry": "Au", "allowed_in": "infrared", "gruneisen_parameter": -0.14, "slope_cm-1_per_GPa": -1.5, "kinetic_energy_and_motion": "S 77%, Ge 22%; stretches Ge–S"}, {"frequency_cm-1": 324, "symmetry": "Ag", "allowed_in": "Raman", "gruneisen_parameter": -0.07, "slope_cm-1_per_GPa": -0.9, "kinetic_energy_and_motion": "S 72%, Ge 26%; stretches Ge–S"}], "bulk_modulus_GPa": 26, "percent_change_of_axes_for_1_percent_of_volume": {"a": 0.34, "b": 0.33, "c": 0.4}}, "ground_state": {"method": "r²SCAN+rVV10", "program": "dft", "energy_above_hull_meV_per_atom": 27, "magnetic_order": "none"}, "notes_on_the_results": {"notes": ["A separate calculation of its harmonic spectrum, by frozen waves, found no imaginary mode at its own wavevectors."]}, "run_times": {"this_property": ["r²SCAN+rVV10 relaxation in a fixed cell, 9 runs (16 atoms, 120 k-points): from 14 s (1 step) to 50 s (5 steps) on 16 vCPUs (AMD EPYC), summing to 5.8 min.", "r²SCAN+rVV10 finite-difference Γ-point phonons with their ground state, 4 runs (16 atoms): from 10 min (84 k-points) to 27 min (288 k-points) on 16 vCPUs (AMD EPYC), summing to 84 min.", "Together these used 24 vCPU-hours."]}}